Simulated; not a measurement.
{"formula": "Ba4AgZn", "space_group": "P4/mmm", "property": "electric field gradients and quadrupole couplings", "method": {"name": "r²SCAN+rVV10", "program": "dft", "known_error": "In our tests on 74 crystals, none a known magnet or with a U, 83 quadrupole couplings lay typically 10% from the measured ones, but small ones can be far off, and in four salts with nearly degenerate d orbitals Fe's Mössbauer splittings were mostly 1.6 to 3 times too large."}, "notes": ["The gradients are for atoms at rest. Vzz is the tensor's principal value of largest size. A coupling is the size of eQVzz/h, for the isotope's tabulated quadrupole moment Q (Stone, IAEA, INDC(NDS)-0833, 2021). A site's number counts its element's sites in the structure's order.", "The gradients are those of the magnetic state, whose order, uneven filling of the orbitals or slight distortion can give a site a gradient or an asymmetry that the structure's symmetry forbids. Where it makes a site's atoms differ, the largest is given. An NQR line leaves out the hyperfine field of that order, which would split it."], "caution": "Some of these results are doubtful; see the notes after them.", "structure": {"cell": {"a": 4.098, "c": 15.245}, "sites": [["Ba", "2g", 0, 0, 0.3747], ["Ba", "2h", 0.5, 0.5, 0.127], ["Ag", "1a", 0, 0, 0], ["Zn", "1d", 0.5, 0.5, 0.5]], "relaxed_in": "r²SCAN+rVV10", "starting_structure": "a calculated one from the Alexandria database"}, "values": {"sites": {"Ba1": {"Vzz_1e21_V_per_m2": -0.54, "asymmetry": 0.0, "isotope": "137Ba", "quadrupole_coupling_size_MHz": 3.09, "highest_NQR_line_MHz": 1.55}, "Ba2": {"Vzz_1e21_V_per_m2": -1.53, "asymmetry": 0.0, "isotope": "137Ba", "quadrupole_coupling_size_MHz": 8.75, "highest_NQR_line_MHz": 4.37}, "Ag": {"Vzz_1e21_V_per_m2": 1.49, "asymmetry": 0.0}, "Zn": {"Vzz_1e21_V_per_m2": 1.25, "asymmetry": 0.0, "Vzz_axis": "along c", "isotope": "67Zn", "quadrupole_coupling_size_MHz": 3.69, "highest_NQR_line_MHz": 1.11}}}, "ground_state": {"method": "r²SCAN+rVV10", "program": "dft", "energy_above_hull_meV_per_atom": 3, "magnetic_order": "ferromagnetic", "kind_of_order_is_decided_in_this_method": false}, "notes_on_the_results": {"notes": ["At Ba1, Ba2 and Ag, a coarser mesh of k-points may change the gradient by up to a quarter, or by 0.04 × 10²¹ V/m² where it is small.", "The remaining notes are on the crystal's structure and ground state.", "The magnetic order is undecided, since no order with opposed spins was tried. DFT often gives a metal weak moments that the real one lacks, so this one's may not be real."]}, "run_times": {"this_property": ["r²SCAN+rVV10 single point with electric field gradients, 2 runs (6 atoms, spin-polarised): 38 s (726 k-points) and 48 s (1,568 k-points) on 16 vCPUs (AMD EPYC)."]}}